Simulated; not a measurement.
{"kind": "the pinning of a ferroelectric domain wall by a point defect", "material": "Hf₀.₅Zr₀.₅O₂ (ordered, in planes that alternate along c)", "phase": "the polar orthorhombic phase (Pca2₁), with its long axis a, its polar and spacer layers of oxygen stacked along b, and its polar axis c. Its non-polar parent is taken as the cubic fluorite", "condition": "on its own relaxed lattice", "wall": "180° wall on (100), with the tetragonal pattern reversed and the polar layers in register", "domains": "B is A under the operation (a,b,−c) about a cation's site of the cubic fluorite. The tetragonal pattern is the oxygen columns' alternating shift along a.", "route": "As the wall moves, the threefold oxygens pass through the cations' plane, into the next tetrahedron along c.", "defect": "Sc in place of Hf, with a charge of −1", "site": "at (0, 0, 0) of the non-polar parent's cell", "method": "Plane-wave PAW DFT at 0 K, with no applied field and no zero-point energy, in our DFT code, whose builds are named with the runs below. The main method is r²SCAN+rVV10, on whose forces the structures were relaxed. The periodic cell has 192 sites and two walls, and is 42 Å long. Its vectors are held at the clean cell's, midway through a step. The defect repeats every 7.1 Å along the wall, one to 51 Å², and every energy is for that area. A uniform background balances its charge, with no correction. Its images make a charged sheet, whose field can attract a wall that is more polarisable than a domain. One wall was put at 6 places, 2.6 Å apart. At each, the defect began on its own site, wherever the switching had carried that, and its diffusion wasn't searched. Deep in a domain the defect lies 11.8 Å or more from either wall. Each time DFT relaxed it, the learned potential PET-MAD then relaxed 11 shaken copies, and DFT tried the lowest other forms that it found, and those from the wall's other places, if any. PET-MAD also relaxed up to 12 starts each time with one nearby oxygen moved by about 1 Å. DFT tried up to three low forms from those, and any like forms from the other places, short of a hop, which lowered none of the structures. A wall's stated distance leaves out any slide or lean of under a fifth of a step. At its lowest place, the host's moves and any empty site count from a clean cell whose wall lies only about there, which can shift them by 0.1 Å or more. A climbing elastic band joins each place to the next. It began on the clean wall's path, and on another too where PET-MAD found a lower one from other orders of the moving rows. The values in r²SCAN, PBEsol, LDA and HSE06 are single points on the main method's structures, stretched to each one's own lattice, which tend to agree better than separate relaxations would. Our DFT code's energies are on a shifted 2×2×1 k-mesh, at a cutoff of 540 eV (510 in HSE06). Its search for lower electronic states was on for each of those points, which were closed shells, without spin.", "numerical_checks": "For 55 cases in AlN, GaN and ZnO, a cell of 1.5 or 2 times the area, with longer columns, changed 54 bindings by 0.012 eV on average (7% of their mean size, and 0.15 eV at most, though some under 0.04 eV rose by half or more), and one by 0.22 eV, or 46% (GaN's N vacancy with a charge of +3, which took another form in the wider cell). But the barrier through the defect, less the clean wall's, fell in 46 of the 47 that have one, on average by about 100% of its mean size, and in nine enough to change its sign. For three defects in PbTiO₃, at 2.25 times the area, those two changes were 27% and 87%. For six at HfO₂'s Pbca wall, at twice the area, they were 7% and 104%, and for a charged vacancy the second changed sign. At another of HfO₂'s (010) walls three bindings fell by 8 to 38%, most for a charged vacancy that had held the wall partway through a step. So barriers, and such bindings, hold only for the cell that is named. Other walls of fluorites, and the niobates, hadn't been compared so. In 16 cases VASP's bindings on the same structures differed by 4% on average. Three times as many shaken copies changed none of 15 defects in AlN, HfO₂ and PbTiO₃ by over 1 meV, but shakes can miss a lower form altogether. Only fluorites can have had such starts, and the method says if they did. ", "series": ["The 180° wall on (100), with the tetragonal pattern reversed and the polar layers in register, moving so that the threefold oxygens pass through the cations' plane, into the next tetrahedron along c, in Hf₀.₅Zr₀.₅O₂ (ordered, in planes that alternate along c), on its own relaxed lattice, with a defect at (0, 0, 0) of the non-polar parent's cell, in a supercell of 192 sites, changing the defect", "The 180° wall on (100), with the tetragonal pattern reversed and the polar layers in register, moving so that the threefold oxygens pass through the cations' plane, into the next tetrahedron along c, with Sc in place of a cation, with a charge of −1, at (0, 0, 0) of the non-polar parent's cell, in a supercell of 192 sites, changing the crystal"], "lab_check": "No measured wall energy, barrier or binding energy was found for HfO₂ or ZrO₂, so these values are unchecked. Of the first twelve 180° walls calculated in Hf₀.₅Zr₀.₅O₂, the main method's lowest is the one that is locally Pbca, which is the one that has been imaged (PMC8814215). That is a weak test, since earlier calculations agree. A preprint's line scans find more La at two of HfO₂'s walls than in the domains (arXiv:2603.15041), and our mark, set beforehand, was that La paired with a vacancy binds by over 0.05 eV at more than half of the walls. It does so at four of the six that were calculated, one of them by only 0.07 eV, and the other two give no binding, since the vacancy hops. That too is weak, as it tests only a sign, and our rule for telling a hop was settled after those runs.", "frame": "The wall lies in the xy plane, with the domain A above it and B below, and a step moves it upwards, so that B grows. From the non-polar parent, A's cations are shifted against its anions towards +x, and B's towards −x, and at a 90° wall both towards +z as well. A row is a line of atoms along x.", "meanings": "The binding energy is how far the lowest of the wall's places lies below the defect deep in the domain that it prefers. It's about zero or negative for a defect that repels the wall. The highest climb is the largest rise from any place to a later one as the wall passes, where steps beyond those calculated are taken to have the clean barrier.", "binding_energy_eV": {"r²SCAN+rVV10": 0.051, "r²SCAN": 0.06, "PBEsol": 0.066, "LDA": 0.065, "HSE06": 0.073}, "energy_deep_in_B_less_that_deep_in_A_eV": {"r²SCAN+rVV10": 0.004, "r²SCAN": 0.005, "PBEsol": 0.005, "LDA": 0.003, "HSE06": 0.007}, "clean_wall's_barrier_eV": {"r²SCAN+rVV10": 0.112, "r²SCAN": 0.105, "PBEsol": 0.116, "LDA": 0.138, "HSE06": 0.106}, "barrier_of_the_step_through_the_defect_upwards_and_downwards_eV": {"r²SCAN+rVV10": [0.024, 0.156], "r²SCAN": [0.021, 0.163], "PBEsol": [0.029, 0.177], "LDA": [0.036, 0.183], "HSE06": [0.031, 0.192]}, "highest_climb_to_pass_the_defect_upwards_and_downwards_eV": {"r²SCAN+rVV10": [0.168, 0.207], "r²SCAN": [0.17, 0.208], "PBEsol": [0.187, 0.22], "LDA": [0.207, 0.238], "HSE06": [0.186, 0.225]}, "agreement": "The methods agree on the sign of the defect's binding energy to the wall, and span 30% of the largest value. The methods include one that is about zero for the barrier of the step through the defect, as the mean of its two directions, less the clean wall's, and span 121% of the largest value. The methods agree on the sign of the highest climb to pass the defect, in the harder direction, less the clean wall's barrier, and span 20% of the largest value.", "as_the_wall_passes": {"states": ["defect deep in A", "wall 6.5 Å below the defect", "top of band 1", "wall 3.9 Å below the defect", "top of band 2", "wall 1.2 Å below the defect", "top of band 3", "wall 0.7 Å above the defect", "top of band 4", "wall 4.0 Å above the defect", "top of band 5", "wall 6.6 Å above the defect", "defect deep in B"], "energies_eV": {"r²SCAN+rVV10": [0.0, 0.009, 0.133, 0.019, 0.156, 0.081, 0.104, -0.051, 0.115, 0.011, 0.1, -0.001, 0.004], "r²SCAN": [0.0, 0.009, 0.126, 0.019, 0.149, 0.082, 0.103, -0.06, 0.105, 0.012, 0.091, -0.001, 0.005], "PBEsol": [0.0, 0.009, 0.131, 0.02, 0.154, 0.081, 0.111, -0.066, 0.112, 0.011, 0.1, -0.001, 0.005], "LDA": [0.0, 0.008, 0.149, 0.019, 0.173, 0.082, 0.118, -0.065, 0.132, 0.009, 0.121, -0.001, 0.003], "HSE06": [0.0, 0.01, 0.128, 0.022, 0.152, 0.089, 0.12, -0.073, 0.104, 0.012, 0.088, -0.002, 0.007]}}, "in_r²SCAN+rVV10": {"clean_wall_energy_mJ_per_m2": 250, "single_domain": {"lattice_Å": {"a": 5.251, "b": 5.039, "c": 5.063}, "change_of_polarisation_as_the_wall_passes_by_Berry_phases_µC_per_cm2": 134.4}, "deep_in_A": {"Sc in place of Hf": {"distances_to_the_nearest_counter_ions_Å": [2.05, 2.14, 2.15, 2.17, 2.19, 2.25, 2.31, 3.28], "Bader_charge": 2.14}, "furthest_move_of_a_host_atom": "O, by 0.07 Å"}, "deep_in_B": {"Sc in place of Hf": {"distances_to_the_nearest_counter_ions_Å": [2.06, 2.14, 2.15, 2.16, 2.19, 2.25, 2.31, 3.27], "Bader_charge": 2.14}, "furthest_move_of_a_host_atom": "O, by 0.08 Å"}, "at_the_lowest_of_the_wall's_places": {"Sc in place of Hf": {"distances_to_the_nearest_counter_ions_Å": [2.04, 2.08, 2.08, 2.15, 2.23, 2.27, 2.93, 3.05], "Bader_charge": 2.12}, "furthest_move_of_a_host_atom": "O, by 0.35 Å"}}, "from_the_last_filled_level_to_the_first_empty_one_on_the_k-mesh_deep_in_A_deep_in_B_and_at_the_lowest_place_eV": {"about": "The charged sheet bends the bands across this cell, which can narrow these by 1 eV or more, and in a squat cell its images can widen them. So they're neither the crystal's gap nor a lone defect's level.", "r²SCAN+rVV10": [4.04, 4.04, 3.75], "HSE06": [5.08, 5.08, 4.78], "with_the_walls_and_no_defect": {"r²SCAN+rVV10": 4.36, "HSE06": 5.48}}, "structure_in_r²SCAN+rVV10": {"about": "The atoms within 3.9 Å of the defect at the lowest of the wall's places, in Å from it.", "atoms": ["Sc 0.000 0.000 0.000", "O -0.570 -1.799 -0.779", "O 0.435 -0.945 1.797", "O 1.274 0.842 -1.417", "O -1.328 1.184 1.209", "O -1.278 0.961 -1.550", "O 1.215 1.516 1.176", "O 2.752 -0.907 0.445", "O -2.895 -0.887 0.402", "O -0.353 3.139 -0.780", "Zr 2.398 -0.030 2.261", "Zr -2.455 2.254 -0.301", "O 1.918 -1.821 -2.062", "Hf 0.064 2.248 -2.587", "Zr 2.522 2.305 -0.313", "Hf -0.146 2.268 2.623", "Zr -2.750 -0.035 2.280", "O -0.612 -1.049 -3.454", "Hf 0.026 -2.757 -2.513", "Hf -0.104 -2.695 2.594", "Zr -2.541 -2.733 -0.313", "Zr 2.608 -2.784 -0.301", "Zr -2.514 -0.064 -2.898", "Zr 2.547 -0.065 -2.892", "O 1.202 -3.529 1.129"]}, "run_times": ["r²SCAN+rVV10 relaxation of the unit cell in our DFT code, with starts or steps proposed by the learned potential PET-MAD, and its Berry phases (12 atoms): 55 s on 8 vCPUs (AMD EPYC).", "r²SCAN+rVV10 relaxations and elastic bands of a clean wall in our DFT code, with starts or steps proposed by the learned potential PET-MAD and a rough term for long-range fields (96 atoms): 1,049 s on 16 vCPUs (AMD EPYC).", "r²SCAN+rVV10 single points in our DFT code, with a search for lower electronic states, 3 runs (96 to 192 atoms): 514 to 3,670 s each on 16 vCPUs (AMD EPYC, Intel Xeon).", "r²SCAN+rVV10 relaxations and elastic bands of the clean wall in the defect's cell, in our DFT code, with starts or steps proposed by the learned potential PET-MAD (192 atoms): 2,527 s on 32 vCPUs (AMD EPYC).", "r²SCAN+rVV10 relaxations of the defect with the wall at one place, in our DFT code, with starts or steps proposed by the learned potential PET-MAD, 8 runs (192 atoms): 226 to 741 s each on 16 vCPUs (AMD EPYC, Intel Xeon).", "r²SCAN+rVV10 relaxations in our DFT code, where the defect's forms at the wall's places differed, from each other's (192 atoms): 1,325 s on 16 vCPUs (Intel Xeon).", "a search by the learned potential PET-MAD for forms of the defect with one anion moved far, and r²SCAN+rVV10 relaxations in our DFT code of any low ones, 8 runs (192 atoms): 73 to 399 s each on 16 vCPUs (AMD EPYC, Intel Xeon).", "r²SCAN+rVV10 elastic bands of one step of the wall, in our DFT code, with starts or steps proposed by the learned potential PET-MAD, 5 runs (192 atoms): 1,280 to 2,808 s each on 16 vCPUs (AMD EPYC, Intel Xeon).", "r²SCAN relaxation of the unit cell in our DFT code, with starts or steps proposed by the learned potential PET-MAD, and its Berry phases (12 atoms): 61 s on 8 vCPUs (AMD EPYC).", "r²SCAN single points in our DFT code, with a search for lower electronic states, 2 runs (192 atoms): 1,567 to 3,787 s each on 16 vCPUs (AMD EPYC, Intel Xeon).", "PBEsol relaxation of the unit cell in our DFT code, with starts or steps proposed by the learned potential PET-MAD, and its Berry phases (12 atoms): 62 s on 8 vCPUs (AMD EPYC).", "PBEsol single points in our DFT code, with a search for lower electronic states, 2 runs (192 atoms): 370 to 719 s each on 16 vCPUs (Intel Xeon).", "LDA relaxation of the unit cell in our DFT code, with starts or steps proposed by the learned potential PET-MAD, and its Berry phases (12 atoms): 55 s on 8 vCPUs (AMD EPYC).", "LDA single points in our DFT code, with a search for lower electronic states, 2 runs (192 atoms): 613 to 697 s each on 16 vCPUs (Intel Xeon).", "HSE06 relaxation of the unit cell in our DFT code, with starts or steps proposed by the learned potential PET-MAD (12 atoms): 60 s on 8 vCPUs (AMD EPYC).", "HSE06 single points in our DFT code, with a search for lower electronic states, 2 runs (192 atoms): 3,895 to 9,239 s each on 32 vCPUs (AMD EPYC)."]}